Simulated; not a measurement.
{"formula": "TiRh4Zn2Sn", "space_group": "P4/mmm", "property": "Bader charges", "method": {"name": "r²SCAN, with Bader's analysis of the density", "program": "our DFT code", "known_error": "In our tests on over 100 crystals, our DFT code's and VASP's mean charges of an element differed by 0.01 e in the median, and by about 0.3 e at most, in perchlorates, where our DFT code's match a calculation with all the electrons."}, "notes": ["Sites are numbered by element in the order of the structure's list, and are given only where an element's atoms differ by 0.05 e or more.", "A Bader charge is not an oxidation state: in a salt it's usually smaller, and in an alloy it also counts how the atoms share the space.", "Our own script averages the atoms' charges, and gives any maximum of the density on a bond between two like atoms of a non-metal or metalloid to those atoms.", "Electrons between the atoms, as in an electride, count as an atom's unless the density has a maximum there.", "The values leave out spin–orbit coupling."], "structure": {"cell": {"a": 4.294, "c": 6.235}, "sites": [["Ti", "1a", 0, 0, 0], ["Rh", "4i", 0, 0.5, 0.2451], ["Zn", "1b", 0, 0, 0.5], ["Zn", "1c", 0.5, 0.5, 0], ["Sn", "1d", 0.5, 0.5, 0.5]], "relaxed_in": "r²SCAN", "starting_structure": "a calculated one from the Open Quantum Materials Database"}, "values": {"mean_charges_e": {"Ti": 1.55, "Rh": -0.78, "Zn": 0.4, "Sn": 0.76}, "charges_of_unlike_sites_e": {"Zn1": 0.44, "Zn2": 0.37}, "mean_basin_volumes_Å3": {"Ti": 9.1, "Rh": 17.3, "Zn": 11.0, "Sn": 14.5}}, "ground_state": {"method": "r²SCAN", "program": "our DFT code", "energy_above_hull_meV_per_atom": 3, "magnetic_order": "none"}, "run_times": {"this_property": ["Our DFT code, r²SCAN single point with Bader charges (8 atoms, 768 k-points): 23 s on 4 vCPUs (AMD EPYC)."]}}